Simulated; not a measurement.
{"formula": "Co(C2H8N2)(C2O4)", "space_group": "P-1", "property": "altermagnetism and spin splitting", "method": {"name": "r²SCAN+rVV10", "program": "dft", "known_error": "Its classing of a given order agreed with a second analysis for all 137 antiferromagnets in our tests, so it is as sure as the calculated order and structure."}, "notes": ["These values belong to the calculated collinear order, which may well not be the real one, and another order would have others.", "The remaining notes are on the crystal's structure and ground state.", "Without a U, the gap in r²SCAN+rVV10 of a compound with moments on an open d shell can be several times too narrow.", "r²SCAN+rVV10 can choose the wrong magnetic order, or give one to a crystal that really has none."], "structure": {"cell": {"a": 5.409, "b": 5.468, "c": 5.745, "alpha": 105.33, "beta": 94.31, "gamma": 101.52}, "sites": [["N", "2i", 0.3023, 0.1369, 0.2997], ["H", "2i", 0.2245, 0.8592, 0.4902], ["H", "2i", 0.2514, 0.2725, 0.4353], ["H", "2i", 0.4218, 0.7884, 0.2599], ["H", "2i", 0.4575, 0.2323, 0.2418], ["Co", "1a", 0, 0, 0], ["C", "2i", 0.0974, 0.493, 0.9083], ["C", "2i", 0.3817, 0.9427, 0.4061], ["O", "2i", 0.1632, 0.6895, 0.8332], ["O", "2i", 0.1752, 0.2869, 0.847]], "relaxed_in": "r²SCAN+rVV10", "starting_structure": "a measured one from the Crystallography Open Database"}, "values": {"is_altermagnet": false, "largest_spin_moment_within_a_sphere_μB": 2.58}, "ground_state": {"method": "r²SCAN+rVV10", "program": "dft", "energy_above_hull_meV_per_atom": 104, "magnetic_order": "antiferromagnetic"}, "notes_on_the_results": {"notes": ["In the calculated order, spins are opposed in all of the Co–Co pairs at 5.41 Å and in all at 5.47 Å. The real crystal's pattern can be another.", "It isn't an altermagnet, since a translation takes one spin's atoms to the other's, which makes the two spins' bands the same at every k-point. None of the orders that were searched is one.", "The remaining notes are on the crystal's structure and ground state.", "The crystal's relaxation began in space group C2/m with 19 atoms in the primitive cell, and didn't keep that symmetry."]}}